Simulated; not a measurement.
{"formula": "TlAcCl4", "space_group": "Pnma", "property": "relaxed structure and formation energy", "method": {"name": "r²SCAN+rVV10", "program": "our DFT code", "known_error": "On compounds with a large volume per atom in our tests, it missed measured formation enthalpies by 0.06 eV per atom and volumes by 1.7% on average."}, "notes": ["A learned potential took the relaxation's first steps, and DFT finished it. No distortion of lower symmetry was looked for, except any that an order of spins or orbitals brings, so the crystal may be unstable against one.", "The values with spin–orbit coupling rest on a further run, with no atom moved. All the others leave it out. In our tests on six compounds, our DFT code and VASP differed by 0.01 eV per atom on average in the coupling's effect on the formation energy.", "The hull is built from a list of measured and predicted phases of these elements, in the same method. Most of those were relaxed by a learned potential and then loosely by DFT, which in a few left the potential's cell as it was.", "Without spin–orbit coupling, which lowers free atoms of Tl, Pb, Bi and Po, the cohesive energy is too high.", "A label such as Cl1 counts that element's sites, in the structure's order.", "The formation energy is relative to hcp Tl, fcc Ac and Cl₂ molecules.", "Our list of phases has no other structure of this formula, so none was compared.", "Actinium has no stable isotope, so this crystal is radioactive.", "Without spin–orbit coupling, the gap in r²SCAN+rVV10 of a halide of Tl or Pb is typically about 10% too narrow.", "With spin–orbit coupling a gap in r²SCAN+rVV10 is usually too narrow, so it needn't be nearer the real one than the gap without."], "structure": {"cell": {"a": 7.767, "b": 4.521, "c": 19.298}, "sites": [["Tl", "4c", 0.2159, 0.25, 0.2075], ["Ac", "4c", 0.2521, 0.25, 0.9386], ["Cl", "4c", 0.0103, 0.25, 0.0644], ["Cl", "4c", 0.0925, 0.25, 0.3601], ["Cl", "4c", 0.0854, 0.25, 0.7986], ["Cl", "4c", 0.1444, 0.25, 0.54]], "relaxed_in": "r²SCAN+rVV10", "before_relaxation": {"source": "a calculated one from the Alexandria database", "space_group": "Pnma", "cell": {"a": 7.818, "b": 4.568, "c": 19.975}, "sites": [["Tl", "4c", 0.2068, 0.25, 0.2102], ["Ac", "4c", 0.2528, 0.25, 0.9394], ["Cl", "4c", 0.0103, 0.25, 0.0631], ["Cl", "4c", 0.0902, 0.25, 0.3628], ["Cl", "4c", 0.0905, 0.25, 0.8027], ["Cl", "4c", 0.1426, 0.25, 0.536]]}}, "values": {"formation_energy_eV_per_atom": -2.4, "energy_above_hull_meV_per_atom": 0, "cohesive_energy_eV_per_atom": 4.31, "band_gap_eV": 4.09, "gap_is_direct": true, "least_direct_gap_eV": 4.09, "density_g_per_cm3": 5.62, "volume_Å3_per_atom": 28.24, "magnetic_order": "none", "formation_energy_with_spin_orbit_eV_per_atom": -2.366, "band_gap_with_spin_orbit_eV": 3.86, "least_direct_gap_with_spin_orbit_eV": 3.86, "dimensions_of_bonding": 3, "is_polar": false, "nearest_neighbours_Å": {"Ac–Cl": 2.98, "Tl–Cl": 3.1}, "neighbours": {"Tl": "7 Cl at 3.10 to 3.26 Å", "Ac": "9 Cl at 2.98 to 3.10 Å [AcCl₉ tricapped trigonal prism]", "Cl1": "3 Ac (2 at 3.04 and 1 at 3.07 Å) and 1 Tl at 3.19 Å", "Cl2": "2 Ac at 2.98 Å and 2 Tl at 3.10 and 3.20 Å", "Cl3": "1 Ac at 2.99 Å and 4 Tl (2 at 3.25 and 2 at 3.26 Å)", "Cl4": "3 Ac (1 at 3.08 and 2 at 3.10 Å)"}, "lowest_mixture_of_other_formulas": [{"formula": "AcCl3", "space_group": "P6_3/m", "share_of_atoms": 0.667, "formation_energy_eV_per_atom": -2.962, "structure_is_from": "the Materials Project"}, {"formula": "TlCl", "space_group": "Pm-3m", "share_of_atoms": 0.333, "formation_energy_eV_per_atom": -1.214, "structure_is_from": "the Materials Project"}], "energy_above_that_mixture_meV_per_atom": -21}, "notes_on_the_results": {"notes": ["Through its 7 Cl, Tl shares faces with 2 Tl, edges with 2 Tl and 4 Ac, and corners with 4 Tl and 3 Ac. Through its 9 Cl, Ac shares faces with 2 Ac, edges with 4 Tl and 4 Ac, and corners with 3 Tl.", "No moments survive from a start with parallel spins.", "The band gap is direct, at the zone-boundary point k = (0, 0.5, 0). Here k is in the reciprocal axes of the conventional cell."]}, "run_times": {"relaxation_and_ground_state": ["The learned potential PET-MAD, first guess at the structure, which DFT may not use (24 atoms): 16 s on 4 vCPUs (AMD EPYC).", "Our DFT code, r²SCAN+rVV10 single point (24 atoms, 18 k-points, spin-polarised): 64 s on 16 vCPUs (Intel Xeon).", "Our DFT code, r²SCAN+rVV10 single point (24 atoms, 15 k-points): 81 s on 4 vCPUs (Intel Xeon).", "Our DFT code, r²SCAN+rVV10 relaxation, 2 runs (24 atoms): 2.3 min (56 k-points, 2 steps) and 3.4 min (18 k-points, 9 steps) on 16 vCPUs (Intel Xeon).", "Our DFT code, r²SCAN+rVV10 single point with band energies, 3 runs (24 atoms, 18 k-points): from 29 s (bands at 19 k-points) to 70 s (bands at 26 k-points) on 16 vCPUs (Intel Xeon), summing to 2.6 min.", "Our DFT code, r²SCAN+rVV10+SOC single point with band energies, 2 runs (24 atoms, 15 k-points): 5.8 min (bands at 11 k-points) and 48 min (with a search for the band edges over many further k-points) on 16 vCPUs (Intel Xeon).", "Together these used 17 vCPU-hours."]}}